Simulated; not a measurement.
{"formula": "AmTaO2N", "space_group": "Ama2", "property": "plasma frequency and Fermi velocity", "method": {"name": "r²SCAN", "program": "The DFT code and BoltzTraP2 26.3.1", "known_error": "In our tests on 28 metals, its plasma frequencies missed the measured ones by 13% in the median and were mostly too high, most of all in the magnets Fe and FeSn, at 1.7 and 2.6 times the measured."}, "notes": ["BoltzTraP2 interpolated the bands from 656 irreducible k-points. The sums over the Fermi surface are at 300 K, without spin–orbit coupling. The plasma frequency is Drude's, unscreened. All electrons are taken to have one mean free path λ, which isn't calculated. Correlations that make electrons heavier are left out.", "In reality an actinide's 5f bands are much changed by spin–orbit coupling and by correlation, which are left out, so these figures are only a rough guide wherever those bands reach the Fermi level.", "These are the figures of the magnetic order that is given, and can change much with that order.", "The remaining notes are on the crystal's structure and ground state.", "Nearly all the compounds of Am from which the hull is built are copies of like elements' compounds, so a missing competing phase is likelier than usual.", "A partly filled 5f shell has several states in r²SCAN, and a calculation can end in one that is up to 0.1 eV per atom above the lowest, with another gap and another ranking of the magnetic orders. In our tests, r²SCAN's volumes for metals with moments on americium ran from 4 to 15% too large. In our tests against measurement, r²SCAN bound trivalent americium too weakly, by about 0.8 eV for each Am atom, and tetravalent by 0.4. So it can make americium divalent where it really isn't.", "The ground state's moments on americium are the spins alone, without the orbital moments that spin–orbit coupling brings. In trivalent americium, the usual kind, the orbital moment cancels the spin, so americium may really have no moment.", "DFT can miss strong correlation in the 5f bands of americium, so the real states at the Fermi level may be quite different.", "Without a U, r²SCAN can turn an insulating oxide or halide with moments into a metal.", "r²SCAN can give a metal moments that are too large, or that the real one lacks, and can choose the wrong order."], "caution": "Some of these results are doubtful; see the notes after them.", "values": {"plasma_frequency_eV": 0.58, "rms_fermi_velocity_1e5_m_per_s": 1.36, "resistivity_times_mean_free_path_1e-16_ohm_m2": 250, "lowest_plasma_frequency_eV": 0.49, "highest_plasma_frequency_eV": 0.63, "resistivity_times_mean_free_path_along_best_axis_1e-16_ohm_m2": 198, "resistivity_times_mean_free_path_along_worst_axis_1e-16_ohm_m2": 364}, "structure": {"cell": {"a": 7.979, "b": 8.186, "c": 7.892}, "sites": [["Am", "4b", 0.25, 0.0023, 0.0075], ["Am", "4b", 0.25, 0.0052, 0.5], ["Ta", "8c", 0.0086, 0.2567, 0.755], ["O", "4a", 0, 0, 0.771], ["O", "4b", 0.25, 0.2585, 0.3138], ["O", "8c", 0.0549, 0.2589, 0.0091], ["N", "4a", 0, 0, 0.2511], ["N", "4b", 0.25, 0.2446, 0.7056]], "relaxed_in": "r²SCAN", "starting_structure": "a guess, made by putting other elements into another crystal's structure, with its cell estimated from like compounds, by learned potentials and a fit to DFT's volumes"}, "ground_state": {"method": "r²SCAN", "program": "dft", "energy_above_hull_meV_per_atom": 13, "magnetic_order": "antiferromagnetic"}, "notes_on_the_results": {"notes": ["The plasma frequency is 0.63 eV along c, 0.61 along a and 0.49 along b, with a root mean square of 0.58. On their own k-mesh, these sums have 0.090 states per eV and atom at the Fermi level.", "The resistivity times λ is 198 × 10⁻¹⁶ Ω m² along c, 239 along a and 364 along b, with a harmonic mean of 250.", "In this method it has few carriers, whose number rests on a slight overlap of the bands, so these figures are only rough.", "The remaining notes are on the crystal's structure and ground state.", "Spin–orbit coupling takes the ground state's density of states at the Fermi level from 0.12 to 0.50 per eV per atom. So large a change may come from a sharp peak, and is then unreliable."]}, "run_times": {"this_property": ["r²SCAN single point with band energies, 5 runs (20 atoms, 392 k-points, spin-polarised): from 4.2 min (bands at 320 k-points) to 13 min (bands at 656 k-points) on 16 vCPUs, summing to 36 min.", "BoltzTraP2, band interpolation and Boltzmann transport, 3 runs (20 atoms, 32 bands): from 6 s (104 irreducible k-points) to 11 s (656 irreducible k-points) on 4 vCPUs, summing to 25 s.", "Together these used 9.7 vCPU-hours."]}}